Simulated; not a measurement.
{"film": "Ru", "face": "Ru(0001)", "precursor": "Ru(dmpd)2", "co_reactants": ["HCOOH"], "abbreviations": {"dmpd": "2,4-dimethylpentadienyl, C7H11", "Hdmpd": "2,4-dimethyl-1,3-pentadiene, C7H12"}, "about": "A calculated cycle of thermal atomic layer deposition (ALD), in growth on one face of the film itself, so it says nothing of nucleation on another material. Its values are calculated, and use a measurement only where they say so. The precursor and the process may never have been tried, and volatility wasn't calculated. * marks an adsorbed species, (g) a gas and (s) a solid. Formulas show which atoms are joined, and no multiple bonds.", "caveat": "In rev-vdW-DF2's tests of this slab with Cl, CO and an adatom, a finer k-mesh than the energies' moved an energy of adsorption by up to 0.01 eV (0.5%), a wider cell (where the site was the same) by 0.01 eV (0.6%), and more held layers by 0.07 eV (3.3%), where the percentages are of those energies' mean size.", "series": ["Thermal ALD on Ru(0001) with HCOOH, in which the metal's precursor changes", "Thermal ALD on Ru(0001) from Ru(dmpd)2, in which the co-reactant changes", "Thermal ALD from Ru(dmpd)2 and HCOOH, in which the film or its face changes"], "conditions": "Ru(dmpd)2 at 10 Pa for 2 s, then HCOOH at 100 Pa for 10 s, each followed by 5 s in vacuum.", "method": {"slab": "The slab was cut from the crystal at rev-vdW-DF2's lattice (a = 2.711, c = 4.276 Å), and is 6.4 Å thick, with its lowest 50% of atoms held.", "dft": "Plane-wave PAW DFT in our DFT code. Each adsorbed fragment and each step was calculated alone on a slab about 11 to 14 Å wide. Learned potentials proposed poses and paths, and rev-vdW-DF2 gave the structures and the adsorbates' harmonic vibrations. r²SCAN+rVV10, optB88-vdW and RPBE are single points on those. optB88-vdW is close kin to rev-vdW-DF2, so their agreement shows little. RPBE has no dispersion, and can leave a molecule unbound on those structures, which acts as a false barrier to its landing, so its kinetics means little for bulky precursors.", "network": "The steps were listed by rule: the loss of each ligand, the scissions of small fragments, chosen transfers of H and of ligands, and the ways to volatile products. A step outside that list may be faster. A metal complex or silane that any of our cycles doses is taken only in the pose in which it lands, even where a step makes it on the face. Some have a form that is lower by 0.2 to about 2 eV, so such a step can be far too slow. A larger ligand breaks down only by the one or two routes that a rough search with the learned potential PET-MAD found easiest, and takes H in one order. That choice matters: for one Ru precursor, adding other cycles' carbon fragments cut the growth 7 to 600 times, and the precursor's own deposition thousands of times.", "rates": "Harmonic transition-state theory, on the adsorbates' own modes less a saddle's lowest, with those under 50 cm⁻¹ raised to that, and ideal gases with their full entropy. There's no tunnelling, and equivalent paths count once. Diffusion and a molecule's landing in its adsorbed state are assumed to have no barrier. An atom joins or leaves a solid, with no barrier, as a bare adatom. On a flat face a lone one usually lies well above the solid, so the last ligand may leave more easily at a real step or island. A metal atom can also do so with one of the face's O, as at a kink, and in a further run with one halogen. Either can give etching, which may or may not be real. Where DFT's layers of a compound film's own elements, or of Al or Zn, gather into islands, atoms also pass straight between those and the solids, which can speed etching as well as growth, though a step's values are a lone adatom's. Other atoms first have to leave theirs.", "simulation": "Our own mean-field rate equations, with 15 sites a nm² and nothing fitted to measurements, ran from the clean face for up to 100 cycles. Residues can go on building up for thousands, so even a growth that isn't marked as still changing may later fall, or stop. By-products never return, one with a metal, Si or B but no C or H leaves no faster than its vapour pressure in that functional allows (where it isn't also a reactant, and the calculated solids and 100 Pa of O2 can make it up; RPBE's is often many powers of ten above the others', and can give false etching), and the face keeps its structure. In a cycle, residues stay on top and block the face, and a solid that their chemical potentials favour is only noted. The precursor was also run by itself, on the steps that all its cycles on this face share, and once more with its metal's carbides, nitrides, oxides and phosphides free to grow and one atomic layer of the film within reach. Any carbon of its own can also become graphite, with no barrier, in a third such run, and in no other. In those three its own O, and its N except on a nitride, are crowded as its other fragments are. No other solid has a surface of its own, so the model can miss the growth of an oxide that ends a real window. The cycles ended sooner only where they repeated exactly, or were very slow to integrate. Any others are marked as still changing if their deposit varied by over 5% plus 0.005 atoms a nm² in the last 30, unless they swing. A swing's mean can depend on the time steps. Bare foreign adatoms that are under 1e-20 a site name no solid, unless the face also holds islands of them, or bare carbon chains.", "crowding": "A fragment's binding weakens as in DFT's layers of it, or of one with the same two or more atoms other than H, and steeply beyond the densest, which a small cell can make too sharp for a large ligand. Any other, and NH3, is raised by the layer's spreading pressure times its van der Waals footprint, and if it's volatile by at most its binding. Any attraction in DFT's layers is left out, unless single atoms gather into islands. A gas with a calculated vapour pressure counts as volatile above 1e-4 Pa, a sharp switch that can itself start or stop the growth. Only this cycle's own layers lend their curves, so another cycle on this face may crowd the same fragment differently. A molecule that may lie on top of the layer takes almost no room, so one that evaporates slowly can pile up past a layer. A metal complex's saddle is raised as its reactants are, and any other by the mean of its two sides. There are no hydrogen bonds between unlike species, so NH3 and H2O are hindered too much. In 5678 of our rev-vdW-DF2 calculations of a fragment or a saddle in a layer of another, made after this rule was chosen, the mean rise was 0.52 eV, and 0.80 eV by this rule, whose mean error was 0.50 eV (77% of the rises' mean size). 40% of those layers were of O, CO, Cl or F, and 75% on pure metals. A full layer can jam, since a step's products need their whole size in it, which can give a false lack of growth. Growth can be very sensitive to those sizes: making one residue 7% smaller cut one cycle's a hundredfold, and giving fragments that differ only in H their own sizes, in place of one, moved some onsets by over 200 K, in several functionals alike. The model also assumes that H crowds only H, that bare metal atoms crowd only each other, that a co-reactant's own O, N, halogen, Si, B, Al or Zn species crowd only each other (but for O beside a halide or oxide precursor), and that all the rest crowd each other. In DFT's layers those groups do crowd each other. The assumption stands in for a real layer's defects and for reactions on top of it, so the groups' amounts can add up to more than a real face holds. One further run has a single group. Where a layer was calculated in two cells, and its lone fragment binds more strongly in the wider one than in the narrower, that gain is left out, as is any smaller repulsion."}, "checks_against_measurements": ["This model missed our pass mark against published processes (70% of each outcome right, and temperatures within 50 K, better than guessing their median and 75% in order). So did an earlier version, whose cases guided its changes. It ran at its own doses, on flat faces, and is fitted to no case, but wasn't built blind to any. Growth counted, self-limited or not, at any temperature that the paper tried, unless one foreign solid stayed favoured. The figures are rev-vdW-DF2's. Its new cases are too few for a pass. Of 6 processes that grew the metal, it grew it in 3, but all of those are just old cases with one more dose. In 6 that grew an oxide or a nitride, it grew no metal, but nothing else either. For 7 precursors, its temperatures of decomposition were a mean 219 K from the published ones (42% of the absolute temperature; +162 K with its sign), or 120 K (23%; +40 K) if their carbon can become graphite, against 85 K for guessing their median. Many of the published ones are only upper bounds, and one is disputed. On the old cases, which are no test of the changes, it grew the metal in 19 of the 24 that did (RPBE in 4, and rev-vdW-DF2 in 2 if every adsorbate crowds every other), and wrongly in 3 of the 11 that didn't. It was off by 78 K (16%; +58 K) in 18 lowest reported temperatures of growth, against 47 K for guessing, and by 267 K (50%; +255 K) in 8 of decomposition, or 126 K (24%; +37 K) with graphite, against 86 K. Temperatures outside 50 to 650 °C count as those ends, and without graphite 9 of the 15 precursors didn't decompose below 650 °C. Most of the processes that grew the metal burn the ligands of Ru, Rh or Ir, and none confirms the model's growth from a chloride, or of a silicide or an aluminide.", "Against the tabulated enthalpies of 26 whole reactions of 12 precursors (halides, carbonyls and RuO₄), for each molecule of precursor, the mean absolute error was 1.57 eV (47% of the mean size) in rev-vdW-DF2, 1.59 (47%) in r²SCAN+rVV10, 1.94 (57%) in optB88-vdW and 1.76 (52%) in RPBE. Every one was too far uphill in every method, so the methods' spread doesn't show this error. VASP repeated three of them in all but RPBE, and was a further 0.05 to 0.36 eV uphill (2% to 13% of the error). In rev-vdW-DF2, 93 differences between them of over 0.3 eV (5.1 on average) were 15% off, and 95% had the right sign. So rev-vdW-DF2 missed our pass mark (0.5 eV and 15%). For 3 that burn two precursors' ligands, the mean absolute error was 5.53 eV (8.9% of the mean size) in rev-vdW-DF2, 4.46 (7.1%) in r²SCAN+rVV10, 5.67 (9.1%) in optB88-vdW and 4.88 (7.8%) in RPBE. So rev-vdW-DF2 missed our pass mark (the same).", "Against 15 barriers of small molecules on Ru, Rh, Ir and NiAl, derived from measurements (three are those of functionals that match molecular beams, one of them RPBE), the mean absolute error was 0.41 eV (46% of the mean size) in rev-vdW-DF2, 0.50 (55%) in r²SCAN+rVV10, 0.35 (39%) in optB88-vdW and 0.16 (18%) in RPBE. On average rev-vdW-DF2 put the 7 from the gas 0.56 eV (77%) too low, the 5 splittings on the surface 0.29 eV (31%) too low and the 3 recombinations 0.28 eV (22%) too high. In rev-vdW-DF2, 29 differences between them of over 0.2 eV (0.87 on average) were 58% off, and 86% had the right sign. So rev-vdW-DF2 missed our pass mark (0.2 eV and 25%, with differences under 50% off and 85% right in sign). RPBE met it. Trends between faces are barely tested. No measured case had a halogen, a precursor or a large ligand, or was on Mo or a silicide.", "Against 9 binding energies of H, O and small molecules on Ru, Rh and Ir, derived from measurements, the mean absolute error was 0.33 eV (29% of the mean size) in rev-vdW-DF2, 0.49 (43%) in r²SCAN+rVV10, 0.33 (29%) in optB88-vdW and 0.29 (25%) in RPBE. In rev-vdW-DF2, all of them were too strong. RPBE's error is mostly that of NH₃ and two alkanes, which it binds too weakly or not at all. In rev-vdW-DF2, 7 differences between them of over 0.2 eV (0.61 on average) were 25% off, and 100% had the right sign. So rev-vdW-DF2 missed our pass mark (0.2 eV and 25%, with differences under 50% off and 85% right in sign). Trends between faces are barely tested. No measured case had a halogen, a precursor or a large ligand, or was on Mo or a compound."], "this_network": {"fragments": 63, "steps": {"with a saddle": 90, "with no saddle on their lowest proposed path": 2, "with an estimated top": 2}, "layers": 12}, "how_steps_are_given": "Each functional's list is the reaction energy and the barrier (electronic, in eV), and log10 of the rate constant per second at 200, 300 and 400 °C. All are for the bare face, and count from reactants that lie apart, so crowding changes them. A rate is the constant times each reactant's coverage, and a landing's is for one site at its dose's pressure. The bonds and the prefactor are rev-vdW-DF2's, and the prefactor goes with the electronic barrier at 300 °C. The lists of fastest steps rank only scissions, chosen transfers and desorption, and not additions or most other reverse steps, which may be faster.", "cycle": {"simulation": "rev-vdW-DF2's at 400 °C", "outcome": "self-limited growth", "its last cycle's balance for each Ru atom, to two figures, without traces but with side reactions, which an endless supply of gas can make huge": "Ru(dmpd)2(g) + 4.6e+06 HCOOH(g) → Ru(s) + 4.4e+06 CO2(g) + 0.048 C2H2(g) + 200000 CO(g) + 4.4e+06 H2(g) + 200000 H2O(g)", "route": "One closed route along that cycle's net flows, for one unit of Ru. Others run beside it, so its net reaction needn't be the balance.", "net": {"reaction": "Ru(dmpd)2(g) + 14 HCOOH(g) → Ru(s) + 28 CO(g) + 25 H2(g)", "electronic energy, and free energy at 200, 300 and 400 °C with each gas at 1 bar, in eV": {"rev-vdW-DF2": [35.46, 3.93, -1.31, -6.59], "r²SCAN+rVV10": [38.8, 7.27, 2.03, -3.25], "optB88-vdW": [33.06, 1.52, -3.72, -8.99], "RPBE": [29.98, -1.56, -6.8, -12.07]}, "agreement": "The functionals disagree on the sign at 300 °C, where they differ by up to 8.83 eV, or 255% of its mean size.", "by_other_methods": {"about": "Enthalpy at 298 K, partly from measurement. The gases and the solid's free atoms are in each method, in Gaussians, with rev-vdW-DF2's vibrations. The atoms condense by their elements' measured enthalpies of sublimation (CRC Handbook, 2000), and a compound forms from its elements in rev-vdW-DF2. It has no spin–orbit coupling, whose lowering of a heavy atom would put deposition further downhill. No rate or simulation uses it. Against the tabulated enthalpies of 12 reductions of gaseous halides and oxides by H₂, the mean absolute error was 0.46 eV (20% of the mean size) in ωB97M-V, 0.55 (23%) in ωB97M(2) and 0.35 (15%) in CCSD(T). So ωB97M-V missed our pass mark (0.5 eV and 15%). On the 26 reactions by which the slabs' methods were checked, the mean absolute error was 0.72 eV (21% of the mean size) in ωB97M-V, 0.85 (25%) in ωB97M(2) and 0.32 (9.4%) in CCSD(T). On the 3 that burn ligands, the mean absolute error was 1.68 eV (2.7% of the mean size) in ωB97M-V, 1.68 (2.7%) in ωB97M(2) and 0.32 (2.1%) in CCSD(T) (on the 1 that gave a value). No scored case had Rh or Ir.", "enthalpy_at_25_°C_eV": {"CCSD(T)": 20.73, "ωB97M-V": 22.42, "ωB97M(2)": 22.22}}}, "doses": [{"dose": "Ru(dmpd)2", "sum": "Ru(dmpd)2(g) → Ru(s) + 11 H2(g) + 7 C2*", "steps": [{"step": "Ru(dmpd)2(g) → Ru(dmpd)2*", "rev-vdW-DF2": [-1.45, 0.0, 3.7, 3.6, 3.6], "r²SCAN+rVV10": [-1.95, 0.0, 3.7, 3.6, 3.6], "optB88-vdW": [-1.42, 0.0, 3.7, 3.6, 3.6], "RPBE": [0.96, 0.96, -10.4, -8.7, -7.5]}, {"step": "Ru(dmpd)2* → Ru(CH3C(CH)CHC(CH2)CH3)(dmpd)* + H*", "rev-vdW-DF2": [-3.03, 0.23, 12.1, 12.3, 12.5], "r²SCAN+rVV10": [-3.22, 0.25, 11.9, 12.1, 12.3], "optB88-vdW": [-2.74, 0.29, 11.5, 11.8, 12.0], "RPBE": [-1.81, 0.35, 10.8, 11.2, 11.6], "bonds_at_the_saddle": "C–H 1.54 Å", "log10_prefactor": 14.3}, {"step": "Ru(CH3C(CH)CHC(CH2)CH3)(dmpd)* → Ru(dmpd)* + CH3C(CH)CHC(CH2)CH3*", "rev-vdW-DF2": [-0.43, 0.51, 8.1, 9.1, 9.9], "r²SCAN+rVV10": [-0.57, 0.46, 8.6, 9.5, 10.2], "optB88-vdW": [-0.37, 0.45, 8.7, 9.7, 10.3], "RPBE": [-0.68, 0.3, 10.3, 11.0, 11.4], "bonds_at_the_saddle": "Ru–C 2.62 Å", "log10_prefactor": 13.6}, {"step": "Ru(dmpd)* → Ru(CH3C(CH)CHC(CH2)CH3)* + H*", "rev-vdW-DF2": [-0.36, 0.4, 10.2, 10.7, 11.1], "r²SCAN+rVV10": [-0.34, 0.42, 10.0, 10.6, 11.0], "optB88-vdW": [-0.3, 0.48, 9.3, 10.0, 10.5], "RPBE": [-0.18, 0.68, 7.2, 8.3, 9.0], "bonds_at_the_saddle": "C–H 1.57 Å", "log10_prefactor": 14.2}, {"step": "Ru(CH3C(CH)CHC(CH2)CH3)* → Ru* + CH3C(CH)CHC(CH2)CH3*", "rev-vdW-DF2": [-0.43, 0.49, 7.2, 8.1, 8.7], "r²SCAN+rVV10": [-0.49, 0.53, 6.8, 7.7, 8.4], "optB88-vdW": [-0.3, 0.52, 6.9, 7.8, 8.5], "RPBE": [-0.19, 0.71, 4.9, 6.1, 7.1], "bonds_at_the_saddle": "Ru–C 3.18 Å", "log10_prefactor": 12.4}, {"step": "CH3C(CH)CHC(CH2)CH3* → CH3C(C)CHC(CH2)CH3* + H*", "times": "2", "rev-vdW-DF2": [-0.42, 0.18, 12.1, 12.3, 12.5], "r²SCAN+rVV10": [-0.47, 0.18, 12.1, 12.4, 12.5], "optB88-vdW": [-0.4, 0.21, 11.8, 12.1, 12.3], "RPBE": [-0.41, 0.2, 11.9, 12.2, 12.4], "bonds_at_the_saddle": "C–H 1.56 Å", "log10_prefactor": 13.9}, {"step": "CH3C(C)CHC(CH2)CH3* → CH3C(C)CHC(CH)CH3* + H*", "times": "2", "rev-vdW-DF2": [-0.51, 0.31, 10.9, 11.3, 11.6], "r²SCAN+rVV10": [-0.6, 0.26, 11.5, 11.8, 12.0], "optB88-vdW": [-0.42, 0.4, 10.0, 10.6, 11.0], "RPBE": [-0.48, 0.34, 10.6, 11.1, 11.4], "bonds_at_the_saddle": "C–H 1.48 Å", "log10_prefactor": 14.0}, {"step": "CH3C(C)CHC(CH)CH3* → CH3C(C)CHC(C)CH3* + H*", "times": "2", "rev-vdW-DF2": [-0.4, 0.16, 12.3, 12.5, 12.6], "r²SCAN+rVV10": [-0.44, 0.16, 12.4, 12.6, 12.7], "optB88-vdW": [-0.39, 0.19, 12.1, 12.3, 12.5], "RPBE": [-0.4, 0.17, 12.2, 12.4, 12.6], "bonds_at_the_saddle": "C–H 1.56 Å", "log10_prefactor": 13.9}, {"step": "CH3C(C)CHC(C)CH3* → CH3C(C)CH* + CH3CC*", "times": "2", "rev-vdW-DF2": [0.49, 1.47, -1.6, 1.1, 2.9], "r²SCAN+rVV10": [0.43, 1.51, -2.0, 0.7, 2.6], "optB88-vdW": [0.57, 1.55, -2.4, 0.4, 2.4], "RPBE": [0.4, 1.47, -1.5, 1.1, 2.9], "bonds_at_the_saddle": "C–C 2.09 Å", "log10_prefactor": 14.0}, {"step": "CH3C(C)CH* → CH3C(C)C* + H*", "times": "2", "rev-vdW-DF2": [0.07, 0.63, 7.6, 8.6, 9.3], "r²SCAN+rVV10": [0.05, 0.65, 7.5, 8.5, 9.2], "optB88-vdW": [0.16, 0.71, 6.8, 7.9, 8.7], "RPBE": [0.14, 0.7, 6.9, 8.0, 8.7], "bonds_at_the_saddle": "C–H 1.66 Å", "log10_prefactor": 14.2}, {"step": "CH3C(C)C* → CH3CC* + C*", "times": "2", "rev-vdW-DF2": [-0.26, 0.82, 5.0, 6.5, 7.6], "r²SCAN+rVV10": [-0.4, 0.82, 5.1, 6.6, 7.6], "optB88-vdW": [-0.23, 0.82, 5.0, 6.5, 7.6], "RPBE": [-0.21, 0.84, 4.9, 6.4, 7.5], "bonds_at_the_saddle": "C–C 2.05 Å", "log10_prefactor": 13.8}, {"step": "CH3CC* → CH3C* + C*", "times": "4", "rev-vdW-DF2": [-0.33, 0.95, 3.1, 4.8, 6.0], "r²SCAN+rVV10": [-0.43, 0.98, 2.9, 4.6, 5.9], "optB88-vdW": [-0.35, 0.95, 3.2, 4.9, 6.1], "RPBE": [-0.28, 0.96, 3.0, 4.7, 5.9], "bonds_at_the_saddle": "C–C 2.07 Å", "log10_prefactor": 13.2}, {"step": "CH3C* → CH2C* + H*", "times": "4", "rev-vdW-DF2": [-0.1, 0.47, 8.3, 8.9, 9.4], "r²SCAN+rVV10": [-0.18, 0.42, 8.8, 9.3, 9.8], "optB88-vdW": [-0.01, 0.56, 7.3, 8.1, 8.7], "RPBE": [0.08, 0.64, 6.5, 7.5, 8.2], "bonds_at_the_saddle": "C–H 1.61 Å", "log10_prefactor": 13.1}, {"step": "CH2C* → CHC* + H*", "times": "4", "rev-vdW-DF2": [-0.1, 0.81, 6.2, 7.5, 8.4], "r²SCAN+rVV10": [-0.18, 0.77, 6.6, 7.8, 8.7], "optB88-vdW": [0.03, 0.94, 4.8, 6.3, 7.4], "RPBE": [0.05, 0.93, 4.9, 6.4, 7.4], "bonds_at_the_saddle": "C–H 1.48 Å", "log10_prefactor": 14.6}, {"step": "Ru* → Ru(s)", "reaction_energy_eV": {"rev-vdW-DF2": -1.34, "r²SCAN+rVV10": -1.37, "optB88-vdW": -1.26, "RPBE": -1.24}}, {"step": "CHC* → C2* + H*", "times": "7", "rev-vdW-DF2": [0.48, 1.31, 0.7, 2.9, 4.5], "r²SCAN+rVV10": [0.42, 1.31, 0.7, 2.9, 4.5], "optB88-vdW": [0.52, 1.35, 0.3, 2.6, 4.2], "RPBE": [0.55, 1.37, 0.0, 2.4, 4.0], "bonds_at_the_saddle": "C–H 1.60 Å", "log10_prefactor": 14.4}, {"step": "C* + H* → CH*", "times": "3", "rev-vdW-DF2": [-0.05, 0.79, 4.9, 6.4, 7.5], "r²SCAN+rVV10": [0.04, 0.86, 4.2, 5.8, 7.0], "optB88-vdW": [-0.11, 0.79, 5.0, 6.4, 7.5], "RPBE": [-0.12, 0.78, 5.1, 6.6, 7.6], "bonds_at_the_saddle": "C–H 1.62 Å", "log10_prefactor": 13.4}, {"step": "CH* + C* → CHC*", "times": "3", "rev-vdW-DF2": [0.3, 1.35, -1.4, 1.1, 2.9], "r²SCAN+rVV10": [0.41, 1.48, -2.8, 0.0, 1.9], "optB88-vdW": [0.32, 1.36, -1.5, 1.1, 2.8], "RPBE": [0.26, 1.31, -0.9, 1.5, 3.2], "bonds_at_the_saddle": "C–C 2.12 Å", "log10_prefactor": 13.0}, {"step": "2 H* → H2*, with no saddle by assumption", "times": "11", "note": "Many starts of H2* fell apart as they relaxed on the learned potential PET-MAD, so the simulation lets it split and rejoin with no saddle, beside any path that has one. DFT didn't test that.", "reaction_energy_eV": {"rev-vdW-DF2": 0.71, "r²SCAN+rVV10": 0.77, "optB88-vdW": 0.67, "RPBE": 0.66}}, {"step": "H2* → H2(g)", "times": "11", "rev-vdW-DF2": [0.52, 0.52, 9.1, 9.9, 10.5], "r²SCAN+rVV10": [0.69, 0.69, 7.3, 8.5, 9.3], "optB88-vdW": [0.44, 0.44, 9.9, 10.6, 11.1], "RPBE": [0.28, 0.28, 11.6, 12.0, 12.3], "log10_prefactor": 14.5}]}, {"dose": "HCOOH", "sum": "14 HCOOH(g) + 7 C2* → 28 CO(g) + 14 H2(g)", "steps": [{"step": "HCOOH(g) → HCOOH*", "times": "14", "rev-vdW-DF2": [-0.84, 0.0, 5.1, 5.0, 5.0], "r²SCAN+rVV10": [-1.02, 0.0, 5.1, 5.0, 5.0], "optB88-vdW": [-0.86, 0.0, 5.1, 5.0, 5.0], "RPBE": [-0.19, 0.0, 3.1, 2.9, 2.8]}, {"step": "HCOOH* → COOH* + H*", "times": "14", "rev-vdW-DF2": [-0.73, 0.22, 10.9, 11.1, 11.2], "r²SCAN+rVV10": [-0.86, 0.06, 12.6, 12.6, 12.5], "optB88-vdW": [-0.64, 0.34, 9.6, 10.1, 10.4], "RPBE": [-0.55, 0.55, 7.4, 8.3, 8.8], "bonds_at_the_saddle": "C–H 1.35 Å", "log10_prefactor": 13.1}, {"step": "COOH* → CO* + OH*", "times": "14", "rev-vdW-DF2": [-0.81, 0.45, 9.2, 10.0, 10.6], "r²SCAN+rVV10": [-0.89, 0.49, 8.8, 9.7, 10.3], "optB88-vdW": [-0.85, 0.4, 9.7, 10.4, 10.9], "RPBE": [-0.79, 0.43, 9.4, 10.2, 10.7], "bonds_at_the_saddle": "C–O 1.69 Å", "log10_prefactor": 14.0}, {"step": "CO* → CO(g)", "times": "28", "rev-vdW-DF2": [2.03, 2.03, -5.3, -1.7, 0.8], "r²SCAN+rVV10": [2.22, 2.22, -7.3, -3.4, -0.6], "optB88-vdW": [1.99, 1.99, -4.8, -1.3, 1.1], "RPBE": [1.65, 1.65, -1.2, 1.7, 3.7], "log10_prefactor": 16.2}, {"step": "C2* + H* → CHC*", "times": "7", "rev-vdW-DF2": [-0.48, 0.82, 4.7, 6.3, 7.4], "r²SCAN+rVV10": [-0.42, 0.89, 4.1, 5.7, 6.9], "optB88-vdW": [-0.52, 0.83, 4.7, 6.3, 7.3], "RPBE": [-0.55, 0.82, 4.8, 6.3, 7.4], "bonds_at_the_saddle": "C–H 1.60 Å", "log10_prefactor": 13.5}, {"step": "CHC* → CH* + C*", "times": "7", "rev-vdW-DF2": [-0.3, 1.04, 2.1, 3.9, 5.3], "r²SCAN+rVV10": [-0.41, 1.07, 1.8, 3.7, 5.1], "optB88-vdW": [-0.32, 1.03, 2.2, 4.0, 5.4], "RPBE": [-0.26, 1.05, 2.0, 3.9, 5.2], "bonds_at_the_saddle": "C–C 2.12 Å", "log10_prefactor": 13.1}, {"step": "CH* → C* + H*", "times": "7", "rev-vdW-DF2": [0.05, 0.84, 5.2, 6.6, 7.6], "r²SCAN+rVV10": [-0.04, 0.82, 5.4, 6.8, 7.8], "optB88-vdW": [0.11, 0.9, 4.6, 6.1, 7.2], "RPBE": [0.12, 0.9, 4.7, 6.2, 7.2], "bonds_at_the_saddle": "C–H 1.62 Å", "log10_prefactor": 14.1}, {"step": "OH* + C* → COH*", "times": "14", "rev-vdW-DF2": [0.27, 1.41, -2.0, 0.6, 2.5], "r²SCAN+rVV10": [0.45, 1.58, -3.8, -0.8, 1.2], "optB88-vdW": [0.27, 1.4, -1.9, 0.7, 2.5], "RPBE": [0.01, 1.25, -0.2, 2.1, 3.7], "bonds_at_the_saddle": "C–O 2.02 Å", "log10_prefactor": 13.0}, {"step": "COH* → CO* + H*", "times": "14", "rev-vdW-DF2": [-0.74, 1.0, 3.8, 5.4, 6.5], "r²SCAN+rVV10": [-0.82, 1.03, 3.5, 5.1, 6.2], "optB88-vdW": [-0.79, 1.05, 3.3, 4.9, 6.1], "RPBE": [-0.88, 1.12, 2.5, 4.3, 5.5], "bonds_at_the_saddle": "O–H 1.31 Å", "log10_prefactor": 14.2}, {"step": "2 H* → H2*", "times": "14", "rev-vdW-DF2": [0.71, 0.75, 5.9, 7.5, 8.5], "r²SCAN+rVV10": [0.77, 0.79, 5.4, 7.0, 8.2], "optB88-vdW": [0.67, 0.72, 6.4, 7.9, 8.9], "RPBE": [0.66, 0.7, 6.5, 7.9, 9.0], "bonds_at_the_saddle": "H–H 1.18 Å", "log10_prefactor": 14.1}, {"step": "H2* → H2(g)", "times": "14", "values": "as above"}]}]}, "competing_reactions": {"fastest_steps_of_each_reactant_and_ligand": {"Ru(dmpd)2*": [{"step": "Ru(dmpd)2* → Ru(CH3C(CH)CHC(CH2)CH3)(dmpd)* + H*", "values": "as above"}, {"step": "Ru(dmpd)2* → Ru(dmpd)* + dmpd*", "note": "Its top isn't a converged saddle, but is held where a learned potential's was.", "rev-vdW-DF2": [-3.02, 0.3, 9.8, 10.3, 10.5], "r²SCAN+rVV10": [-3.33, 0.32, 9.7, 10.1, 10.4], "optB88-vdW": [-2.71, 0.31, 9.7, 10.1, 10.4], "RPBE": [-2.06, 0.36, 9.2, 9.7, 10.1], "log10_prefactor": 12.9}, {"step": "Ru(dmpd)2* + H* → Ru(dmpd)* + Hdmpd*", "note": "Its top isn't a converged saddle, but is held where a learned potential's was.", "rev-vdW-DF2": [-2.46, 6.2, 7.2, 7.9], "r²SCAN+rVV10": [-2.69, 0.62, 5.9, 6.9, 7.7], "optB88-vdW": [-2.31, 0.61, 6.0, 7.1, 7.8], "RPBE": [-1.69, 0.66, 5.4, 6.6, 7.4], "log10_prefactor": 12.4}, {"step": "Ru(dmpd)2* → Ru(dmpd)2(g)", "rev-vdW-DF2": [1.45, 1.45, 1.4, 4.2, 6.2], "r²SCAN+rVV10": [1.95, 1.95, -3.9, -0.2, 2.4], "optB88-vdW": [1.42, 1.42, 1.8, 4.5, 6.4], "RPBE": [-0.96, 0.0, 13.0, 13.1, 13.1], "log10_prefactor": 17.0}], "HCOOH*": [{"step": "HCOOH* → HCOO* + H*", "rev-vdW-DF2": [-1.07, 0.31, 11.7, 12.0, 12.2], "r²SCAN+rVV10": [-1.23, 0.32, 11.6, 11.9, 12.1], "optB88-vdW": [-1.06, 0.33, 11.6, 11.9, 12.1], "RPBE": [-0.86, 0.39, 10.9, 11.4, 11.7], "bonds_at_the_saddle": "O–H 1.45 Å", "log10_prefactor": 14.7}, {"step": "HCOOH* → COOH* + H*", "values": "as above"}, {"step": "HCOOH* → HCO* + OH*", "rev-vdW-DF2": [-0.51, 0.26, 9.7, 10.1, 10.4], "r²SCAN+rVV10": [-0.65, 0.23, 10.1, 10.4, 10.7], "optB88-vdW": [-0.46, 0.25, 9.8, 10.2, 10.5], "RPBE": [-0.05, 0.57, 6.5, 7.4, 8.1], "bonds_at_the_saddle": "C–O 1.95 Å", "log10_prefactor": 12.4}, {"step": "HCOOH* → HCOOH(g)", "rev-vdW-DF2": [0.84, 0.84, 8.0, 9.4, 10.4], "r²SCAN+rVV10": [1.02, 1.02, 6.1, 7.8, 9.0], "optB88-vdW": [0.86, 0.86, 7.7, 9.2, 10.2], "RPBE": [0.19, 0.19, 13.0, 13.1, 13.1], "log10_prefactor": 16.8}], "dmpd*": [{"step": "dmpd* → CH3C(CH)CHC(CH2)CH3* + H*", "rev-vdW-DF2": [-0.44, 0.32, 10.8, 11.2, 11.5], "r²SCAN+rVV10": [-0.46, 0.3, 11.1, 11.5, 11.7], "optB88-vdW": [-0.41, 0.39, 10.1, 10.6, 11.0], "RPBE": [-0.43, 0.35, 10.5, 11.0, 11.3], "bonds_at_the_saddle": "C–H 1.56 Å", "log10_prefactor": 14.1}]}, "the_precursor_alone": {"about": "One dose and purge of the precursor on the clean face at 400 °C, in rev-vdW-DF2's simulation.", "gases_given_off_less_taken_up_per_nm2": {"H2(g)": 9.4, "Ru(dmpd)2(g)": -1.1, "C2H2(g)": 0.33}, "left_on_each_nm2": {"C2*": 4.6, "CH3C(C)C*": 0.98, "CHC*": 0.29, "CH*": 0.24}, "one_of_its_routes": "Ru(dmpd)2(g) → Ru(s) + 2 CH3C(C)C* + 8 H2(g) + 3 C2*", "steps": [{"step": "Ru(dmpd)2(g) → Ru(dmpd)2*", "values": "as above"}, {"step": "Ru(dmpd)2* → Ru(CH3C(CH)CHC(CH2)CH3)(dmpd)* + H*", "values": "as above"}, {"step": "Ru(CH3C(CH)CHC(CH2)CH3)(dmpd)* → Ru(dmpd)* + CH3C(CH)CHC(CH2)CH3*", "values": "as above"}, {"step": "Ru(dmpd)* → Ru(CH3C(CH)CHC(CH2)CH3)* + H*", "values": "as above"}, {"step": "Ru(CH3C(CH)CHC(CH2)CH3)* → Ru* + CH3C(CH)CHC(CH2)CH3*", "values": "as above"}, {"step": "CH3C(CH)CHC(CH2)CH3* → CH3C(C)CHC(CH2)CH3* + H*", "times": "2", "values": "as above"}, {"step": "CH3C(C)CHC(CH2)CH3* → CH3C(C)CHC(CH)CH3* + H*", "times": "2", "values": "as above"}, {"step": "CH3C(C)CHC(CH)CH3* → CH3C(C)CHC(C)CH3* + H*", "times": "2", "values": "as above"}, {"step": "CH3C(C)CHC(C)CH3* → CH3C(C)CH* + CH3CC*", "times": "2", "values": "as above"}, {"step": "CH3C(C)CH* → CH3C(C)C* + H*", "times": "2", "values": "as above"}, {"step": "CH3CC* → CH3C* + C*", "times": "2", "values": "as above"}, {"step": "CH3C* → CH2C* + H*", "times": "2", "values": "as above"}, {"step": "CH2C* → CHC* + H*", "times": "2", "values": "as above"}, {"step": "Ru* → Ru(s)", "values": "as above"}, {"step": "CHC* → C2* + H*", "times": "3", "values": "as above"}, {"step": "C* + H* → CH*", "values": "as above"}, {"step": "CH* + C* → CHC*", "values": "as above"}, {"step": "2 H* → H2*, with no saddle by assumption", "times": "8", "values": "as above"}, {"step": "H2* → H2(g)", "times": "8", "values": "as above"}]}, "by_thermodynamics": {"about": "Each reactant's most favourable overall reaction by itself or with the film, whatever its rate, among the calculated solids and this network's gases, by rev-vdW-DF2's free energy at 300 °C.", "Ru(dmpd)2": {"reaction": "Ru(dmpd)2(g) → Ru(s) + 17/2 C(s) + 11/2 CH4(g)", "electronic energy, and free energy at 200, 300 and 400 °C with each gas at 1 bar, in eV": {"rev-vdW-DF2": [-5.66, -8.75, -9.32, -9.88], "r²SCAN+rVV10": [-5.77, -8.85, -9.43, -9.98], "optB88-vdW": [-5.76, -8.85, -9.42, -9.97], "RPBE": [-5.35, -8.43, -9.01, -9.56]}, "agreement": "The functionals agree on the sign at 300 °C, where they differ by up to 0.42 eV, or 5% of its mean size."}, "HCOOH": {"reaction": "HCOOH(g) → 3/4 CO2(g) + 1/4 CH4(g) + 1/2 H2O(g)", "electronic energy, and free energy at 200, 300 and 400 °C with each gas at 1 bar, in eV": {"rev-vdW-DF2": [-0.48, -0.78, -0.84, -0.9], "r²SCAN+rVV10": [-0.51, -0.81, -0.87, -0.93], "optB88-vdW": [-0.5, -0.8, -0.86, -0.92], "RPBE": [-0.62, -0.92, -0.98, -1.04]}, "agreement": "The functionals agree on the sign at 300 °C, where they differ by up to 0.14 eV, or 16% of its mean size."}}, "decomposition_in_the_gas": {"method": "Single points in Gaussian bases in our DFT code, on PBE0-D3(BJ) structures, for the single steps that a search with the learned potential OrbMol-v2 found likeliest. Saddles have transition-state theory's rates, and bonds that break without one a ceiling, from rejoining at every collision. The rates are for 10 Pa of the vapour in 100 Pa of N2, and are forward ones alone, so less is lost where the products rejoin. Surfaces, chains and routes of several steps aren't counted, and can be far faster. Against 5 measured rates of silanes' and aluminium alkyls' eliminations at high pressure, the rates were off by a mean factor of 18.1 in ωB97M-V, 19.8 in PBE0-D3(BJ) and 86.0 in r²SCAN-D4. As free-energy barriers, in ωB97M-V, 8 differences between them of over 0.2 eV (0.68 on average) were 29% off, and 100% had the right sign. So ωB97M-V missed our pass mark (tenfold, with differences under 50% off and 85% right in sign). No transition metal's rate was checked, nor the slowing at low pressure. These rates aren't in the simulation.", "Ru(dmpd)2": {"fastest_at_400_°C": "Ru(dmpd)2 → Ru(CH3C(CH2)CHC(CH2)CH2) + Hdmpd", "log10 of a ceiling on the calculated channels' forward rate per second at 200, 300 and 400 °C": {"ωB97M-V": [-21.6, -14.0, -8.7], "PBE0-D3(BJ)": [-21.3, -13.8, -8.5], "r²SCAN-D4": [-21.9, -14.2, -8.9], "ωB97M(2)": [-26.0, -18.2, -12.5], "CCSD(T)": [-24.2, -16.2, -10.5]}}, "HCOOH": {"fastest_at_400_°C": "HCOOH → H2O + CO", "log10 of the calculated channels' forward rate per second at 200, 300 and 400 °C": {"ωB97M-V": [-18.4, -13.1, -9.4], "PBE0-D3(BJ)": [-18.0, -12.8, -9.1], "r²SCAN-D4": [-16.7, -11.7, -8.2], "ωB97M(2)": [-18.3, -13.0, -9.3], "CCSD(T)": [-18.4, -13.1, -9.3]}}}}, "simulated_growth": {"about": "Simulated every 25 °C. Growth is the metal's atoms a nm² in the last cycle, and counts from 0.15. It's unlimited, as in chemical vapour deposition, if it's over 30 or if a dose of the precursor by itself still deposits over a quarter as much after 200 to 1,900 s of it, on the shared steps, which lack any traps or routes that this cycle's add. That deposit may then still be changing, by tenfold or more. What one reactant deposits otherwise is named at about that share, and etching is a net loss of the metal. Such rates assume an endless supply of gas. Self-limited growth needn't be saturated, since the cycle may clear the residues that stop a reactant by itself. A window is where growth is self-limited, the metal's share of the deposit is within 9 at.% of the film's, the precursor doesn't go on depositing with its residues, and no foreign solid is named. One is named only if it's favoured at the end of every dose (in unlimited growth, of the precursor's), among the elements and the incomplete set of compounds, nearly all binary, that were calculated. The face also has to hold over one atom a nm² of each of its foreign elements, even if only in whole ligands, so a solid may be favoured within a window too. Of several, the one that gains most for each of its atoms is named, though another may be more stable. All four functionals put every checked deposition from a halide, a carbonyl or RuO4 too far uphill, by about half of its enthalpy's mean size, so a lack of growth, or etching, may be false even where they agree.", "doubt": "The precursor's carbon has no sink in the model's main runs, so any that stays shuts the face, and limits the growth by assumption. A lack of deposition by the precursor alone, or a window's upper end, is therefore no sign that it's stable. In the other limit, if its carbon can also become graphite with no barrier, which may be too easy, the precursor alone first goes on depositing at 200 °C in rev-vdW-DF2. Only bare C atoms and chains become graphite, so any other fragments can jam the face, and delay that by over 100 K. Whether rev-vdW-DF2 has a window rests on which adsorbates are assumed to crowd each other.", "rev-vdW-DF2": {"outcomes": {"50 to 250 °C": "no growth of Ru, with solid C favoured", "275 to 350 °C": "self-limited growth, with solid C favoured", "375 to 650 °C": "self-limited growth"}, "°C": [100, 150, 200, 250, 300, 350, 400], "Ru in a cycle": [0, 0, 0, 0.13, 0.52, 1.1, 1.2], "Ru from the precursor alone, with no sink for its carbon": [0, 0, 0, 0, 0, 0, 0], "Ru from the precursor alone, if its residues can form solids, and its carbon graphite, with no barrier": [0, 0, 1.3, 1.7, 190, 1700, 8800], "C left in broken ligands by its first dose": [18, 18, 17, 17, 17, 16, 14], "at_250_°C_where_the_cycles_give_no_growth": {"left_on_each_nm2": {"O*": 8.7, "CH3C(C)C*": 3.0, "CH*": 1.5, "CHC*": 0.5}, "most_limiting_step": "CO* → CO(g), in the dose and purge of HCOOH. Its barrier on the bare face is 2.03 eV. Made ten times faster both ways, it raises the growth a few cycles later from 0.13 to 0.22, the most of 27 tried that pile up no residue. Over the last 20 of 200 more cycles the mean growth is 0.22 with that haste, and 0.13 without."}}, "r²SCAN+rVV10": {"outcomes": {"50 °C": "no growth of Ru", "75 to 275 °C": "no growth of Ru, with solid C favoured", "300 to 375 °C": "self-limited growth, with solid C favoured", "400 to 650 °C": "self-limited growth"}, "°C": [100, 150, 200, 250, 300, 350, 400], "Ru in a cycle": [0, 0, 0, 0.037, 0.27, 1.0, 1.1], "Ru from the precursor alone, with no sink for its carbon": [0, 0, 0, 0, 0, 0, 0], "Ru from the precursor alone, if its residues can form solids, and its carbon graphite, with no barrier": [0, 0, 0, 1.4, 1.8, 120, 2100], "C left in broken ligands by its first dose": [18, 18, 17, 17, 17, 17, 16], "at_275_°C_where_the_cycles_give_no_growth": {"left_on_each_nm2": {"O*": 11, "CH3C(C)C*": 2.6, "CH*": 1.8, "CHC*": 0.82}, "most_limiting_step": "C2* + O* → CCO*, in the dose and purge of Ru(dmpd)2. Its barrier on the bare face is 2.34 eV. Made ten times faster both ways, it raises the growth a few cycles later from 0.12 to 0.22, the most of 28 tried that pile up no residue. Over the last 20 of 200 more cycles the mean growth is 0.22 with that haste, and 0.12 without."}}, "optB88-vdW": {"outcomes": {"50 °C": "no growth of Ru", "75 to 250 °C": "no growth of Ru, with solid C favoured", "275 to 325 °C": "self-limited growth, with solid C favoured", "350 to 650 °C": "self-limited growth"}, "°C": [100, 150, 200, 250, 300, 350, 400], "Ru in a cycle": [0, 0, 0, 0.14, 0.58, 1.1, 1.1], "Ru from the precursor alone, with no sink for its carbon": [0, 0, 0, 0, 0, 0, 0], "Ru from the precursor alone, if its residues can form solids, and its carbon graphite, with no barrier": [0, 0, 1.1, 6.4, 69, 420, 2000], "C left in broken ligands by its first dose": [18, 18, 17, 17, 17, 15, 13], "at_250_°C_where_the_cycles_give_no_growth": {"left_on_each_nm2": {"O*": 8.7, "CH3C(C)C*": 3.2, "CH*": 0.94, "CHC*": 0.38}, "most_limiting_step": "CO* → CO(g), in the dose and purge of HCOOH. Its barrier on the bare face is 1.99 eV. Made ten times faster both ways, it raises the growth a few cycles later from 0.14 to 0.25, the most of 28 tried that pile up no residue. Over the last 20 of 200 more cycles the mean growth is 0.25 with that haste, and 0.14 without."}}, "RPBE": {"outcomes": {"50 to 650 °C": "no growth of Ru"}, "°C": [100, 150, 200, 250, 300, 350, 400], "Ru in a cycle": [0, 0, 0, 0, 0, 0, 0], "Ru from the precursor alone, with no sink for its carbon": [0, 0, 0, 0, 0, 0, 0], "Ru from the precursor alone, if its residues can form solids, and its carbon graphite, with no barrier": [0, 0, 0, 0, 0, 0, 0], "C left in broken ligands by its first dose": [0, 0, 0, 0, 0, 0, 0], "at_400_°C_where_the_cycles_give_no_growth": {"left_on_each_nm2": {"O*": 6.8}, "most_limiting_step": "Ru(dmpd)2* → Ru(CH3C(CH)CHC(CH2)CH3)(dmpd)* + H*, in the dose and purge of Ru(dmpd)2. Its barrier on the bare face is 0.35 eV. Made ten times faster both ways, it raises the growth a few cycles later from 2.7e-08 to 2.2e-07, the most of 45 tried that pile up no residue. Over the last 20 of 200 more cycles the mean growth is 2.2e-07 with that haste, and 2.7e-08 without."}}, "rev-vdW-DF2, if every adsorbate crowds every other": {"50 to 275 °C": "no growth of Ru, with solid C favoured", "300 to 325 °C": "self-limited growth, with solid C favoured", "350 to 650 °C": "no growth of Ru"}}, "one_simulated_cycle": {"about": "Cycle 3 of rev-vdW-DF2's simulation at 400 °C, on each nm². Only the largest amounts are given.", "doses": [{"dose": "Ru(dmpd)2", "gases_given_off_less_taken_up": {"H2(g)": 12, "CO(g)": 3.5, "Ru(dmpd)2(g)": -1.2, "C2H2(g)": 0.055}, "left_after_its_purge": {"C2*": 5.2, "CHC*": 0.39, "CH3C(C)C*": 0.31, "CH*": 0.28, "C*": 0.099}}, {"dose": "HCOOH", "gases_given_off_less_taken_up": {"HCOOH(g)": -5400000, "H2(g)": 5200000, "CO2(g)": 5200000, "CO(g)": 240000, "H2O(g)": 240000, "C2H4(g)": 0.023}, "left_after_its_purge": {"O*": 3.5}}]}, "simulated_window_up_to_400_°C": {"rev-vdW-DF2": "375 to 400 °C", "r²SCAN+rVV10": "400 °C", "optB88-vdW": "350 to 400 °C", "RPBE": "none", "agreement": "The functionals disagree on whether there is one.", "rev-vdW-DF2, if every adsorbate crowds every other": "none", "what the precursor's own deposition leaves of each window if its carbon can also become graphite with no barrier": {"rev-vdW-DF2": "none", "r²SCAN+rVV10": "none", "optB88-vdW": "none"}, "caveat": "Within rev-vdW-DF2's window, a long dose of the precursor by itself favours solid C. It might go on decomposing on that solid, which the model can't show, so a real window may end far lower.", "solids_within_a_cycle": "At 400 °C rev-vdW-DF2 favours solid C after Ru(dmpd)2, by 1.02 eV an atom. The model keeps such atoms on top, for another dose to remove, so a real film may be less pure, or that solid.", "self-limited growth, without the window's other conditions": {"rev-vdW-DF2": "275 to 400 °C", "r²SCAN+rVV10": "300 to 400 °C", "optB88-vdW": "275 to 400 °C", "RPBE": "none"}}}